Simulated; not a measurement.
{"formula": "CdS", "space_group": "F-43m", "property": "a dopant's or impurity's charge states, levels and formation energy", "of": {"defect": "H on S's site"}, "series": ["Guests on S's site in CdS (F-43m)", "H on S's site in different crystals"], "results": {"r²SCAN": {"method": {"name": "r²SCAN supercell at one k-point, searched from several starting structures in PBEsol, corrected for its size, and set against HSE06's band edges, with the energies of the states that are stable or nearly so from a larger supercell of 128 atoms", "program": "VASP 6.6.1 for the supercells and the alignment of the band edges, and our DFT code for the host's permittivities, gap in HSE06 and competing phases, with our own scripts for the search, the relaxations and the size correction", "known_error": "As it's run here, 16 levels of single donors were 0.12 eV from measured ones on average, or 39% of their mean depth. It gave no value for 4 more, which may be the harder ones. The tests of the method as it's run here weren't blind: the calculation, and our rules for which values count, were refined after results on those cases had been seen, though nothing was fitted to them. With earlier builds and no larger supercell, a blind test missed our pass mark on 20 donors, whose depths were 0.15 eV from measured ones on average (75% of the mean depth). Formation energies were checked only for 8 interstitial 3d metals in Si, and were 0.43 eV (16%) from measured ones on average, and mostly too low.", "formation_energies": "They are VASP's, all raised by 0.04 eV, which is our DFT code's difference from it on single points at a charge of +1, each with its own elements. That is because VASP's PAW files here are lighter."}, "values": {"host_band_gap_in_HSE06_eV": 2.11, "stable_charges": [1, 0], "transition_levels": [{"charges": "+1/0", "rests_on": "a hydrogen-like model with r²SCAN's band mass", "above_valence_band_eV": 2.08, "below_conduction_band_eV": 0.03, "kind": "shallow donor"}], "formation_energy_with_fermi_level_at_valence_band_top_eV": {"+1": 0.37, "0": 2.45, "-1": 4.57}, "formation_energy_with_fermi_level_in_mid_gap_eV": 1.43, "growth_for_these_energies": {"favours_the_defect": "most", "chemical_potentials_from_elements_at_0_K_eV": {"H": -0.71, "S": -1.61}, "in_equilibrium_with": ["elemental Cd", "H₂ gas at 1000 K and 1 bar"]}}, "bader_charges": {"method": "Bader's partition of r²SCAN's density in our DFT code, on VASP's structures and spins, in units of e. They are usually much smaller than formal charges.", "by_the_cell's_charge": {"+1": {"guest": -0.41, "atom_that_it_replaces": -0.94, "nearest_neighbours": [{"element": "Cd", "count": 2, "mean_charge": 0.91, "in_the_perfect_crystal": 0.94}]}}}, "second_code": {"method": "Our DFT code repeated the stable states in r²SCAN as single points on VASP's structures and spins, with its own PAW files and its own energies of the elements. It then searched each for a lower electronic state, with the spin free and the atoms held. The structures, the band edges, any change in a larger supercell and any hydrogen-like estimate are taken from the first calculation, so those aren't checked.", "formation_energy_from_the_elements_in_mid_gap": {"VASP_eV": 2.29, "dft_eV": 2.33, "difference_as_percent": 1.6}, "search_by_charge": {"+1": "It found no state more than 0.05 eV lower."}}}, "HSE06": {"method": {"name": "HSE06 supercell at one k-point, with the atoms relaxed from where r²SCAN left them after a search in PBEsol, and corrected for its size, with r²SCAN's changes of energy in a larger supercell of 128 atoms", "program": "Our DFT code, after the semilocal runs in VASP 6.6.1, with our own scripts for the search, the relaxations and the size correction", "known_error": "As it's run here, 19 levels of single donors were 0.10 eV from measured ones on average, or 32% of their mean depth. It gave no value for 1 more, which may be the harder ones. The tests of the method as it's run here weren't blind: the calculation, and our rules for which values count, were refined after results on those cases had been seen, though nothing was fitted to them. With an earlier build of VASP, no larger supercell and the atoms held, a blind test missed our pass mark on 20 donors, whose depths were 0.13 eV from measured ones on average (59% of the mean depth)."}, "values": {"host_band_gap_eV": 2.11, "stable_charges": [1, 0], "transition_levels": [{"charges": "+1/0", "rests_on": "a hydrogen-like model with r²SCAN's band mass", "above_valence_band_eV": 2.08, "below_conduction_band_eV": 0.03, "kind": "shallow donor"}]}}, "DD-RSH-CAM": {"method": {"name": "DD-RSH-CAM supercell at one k-point, with the atoms relaxed from where r²SCAN left them after a search in PBEsol, and corrected for its size, with r²SCAN's changes of energy in a larger supercell of 128 atoms", "program": "Our DFT code, after the semilocal runs in VASP 6.6.1, with our own scripts for the search, the relaxations and the size correction", "known_error": "As it's run here, 20 levels of single donors were 0.15 eV from measured ones on average, or 50% of their mean depth, and mostly too deep. The tests of the method as it's run here weren't blind: the calculation, and our rules for which values count, were refined after results on those cases had been seen, though nothing was fitted to them. With an earlier build of VASP, no larger supercell and the atoms held, a blind test missed our pass mark on 17 donors, whose depths were 0.19 eV from measured ones on average (79% of the mean depth)."}, "values": {"host_band_gap_eV": 2.68, "stable_charges": [1, 0, -1], "transition_levels": [{"charges": "+1/0", "rests_on": "a hydrogen-like model with r²SCAN's band mass", "above_valence_band_eV": 2.65, "below_conduction_band_eV": 0.03, "kind": "shallow donor"}, {"charges": "0/-1", "above_valence_band_eV": 2.67, "below_conduction_band_eV": 0.01}]}}}, "agreement": "The functionals r²SCAN, HSE06 and DD-RSH-CAM agree that this defect can turn positive (a donor level), but not on whether it can also turn negative (an acceptor level): in r²SCAN and HSE06 it is stable at a charge of +1 and 0; in DD-RSH-CAM at +1, 0 and −1. A level counts here however deep it is, and needn't dope the crystal. The one level that can be compared is (+1/0): r²SCAN, HSE06 and DD-RSH-CAM make it shallow by the same hydrogen-like model, and differ by under 1% of the gap. These results aren't independent: the hybrids start from r²SCAN's structures and spins, or from each other's, and try no other charge, and r²SCAN takes HSE06's band edges.", "formation_energy_from_the_elements_in_mid_gap": {"about": "The guest comes from its element at 0 K, and any atom that it replaces returns to its own, so no compound limits their chemical potentials. The Fermi level is in the middle of HSE06's gap, and each method has its own lowest charge there. The elements have r²SCAN's structures and magnetic orders in each method, but for weak moments and moves worth under 0.05 eV, and any change that r²SCAN found in a larger supercell is added in each. Unless it's noted otherwise, the r²SCAN and rev-vdW-DF2 values are VASP's, shifted by our DFT code's difference from it on single points in r²SCAN. The HSE06 value comes from the same code and supercells as its levels, with no dispersion forces. The rev-vdW-DF2 value comes from single points in VASP on r²SCAN's structures and spins, at each charge within 0.5 eV of the lowest in r²SCAN. HSE06's and rev-vdW-DF2's formation energies haven't been checked against measurements.", "r²SCAN": {"program": "VASP, shifted towards our DFT code", "charge": 1, "energy_eV": 2.33}, "HSE06": {"program": "our DFT code", "charge": 1, "energy_eV": 2.19, "by_charge_with_fermi_level_at_valence_band_top_eV": {"+1": 1.14}}, "rev-vdW-DF2": {"program": "VASP, shifted towards our DFT code", "charge": 1, "energy_eV": 2.21}, "agreement": {"on_the_sign": "they agree", "spread_eV": 0.14, "spread_as_percent_of_the_mean_size": 6}}, "explaining_quantities": {"about": "These are for the first supercell, and the charges that came out stable, except those whose energy is only an estimate. Each functional relaxes from the last one's structure, and stops once it's predicted to gain under 8 meV more (16 in r²SCAN, after its first step), so distances may be a few hundredths of an Å off its own minimum, or still the last one's. One k-point can split bonds that should be equal, by as much as 6% for a soft centre in a narrow gap, and so a splitting of that size doesn't show a real distortion. A guest's move off its site may be false too. Orbitals are Kohn–Sham ones at the supercell's one k-point, which misses the band edges, and count from that functional's own valence-band top with no correction for the cell's charge, so they aren't transition levels. The nearest atoms needn't all be bonded.", "host_band_edges_on_r²SCAN's_structure_with_the_mean_potentials_aligned": {"r²SCAN": {"valence_band_top_eV": 0.0, "conduction_band_bottom_eV": 1.53}, "HSE06": {"valence_band_top_eV": -0.39, "conduction_band_bottom_eV": 1.72}}, "host_static_permittivity_in_r²SCAN_principal_values": [9.1, 9.1, 9.1], "r²SCAN": {"moments_and_shares": "within VASP's atomic spheres", "nearest_atoms_of_the_replaced_atom_Å": {"Cd": [2.54, 2.54, 2.55, 2.55]}, "by_charge": {"+1": {"nearest_atoms_Å": {"Cd": [1.93, 1.94, 3.58, 3.58]}, "guest_off_its_site_Å": 0.73, "largest_move_of_a_host_atom_Å": 0.57, "the_cell's_moment_μB": 0, "highest_filled_orbital": {"eV": -0.14, "percent_on_the_guest": 0}, "lowest_empty_orbital": {"eV": 2.34, "percent_on_the_guest": 1}}}}, "HSE06": {"moments_and_shares": "Hirshfeld's and Voronoi's, in our DFT code", "nearest_atoms_of_the_replaced_atom_Å": {"Cd": [2.54, 2.54, 2.55, 2.55]}, "by_charge": {"+1": {"nearest_atoms_Å": {"Cd": [1.96, 1.97, 3.56, 3.56]}, "guest_off_its_site_Å": 0.71, "largest_move_of_a_host_atom_Å": 0.56, "the_cell's_moment_μB": 0, "highest_filled_orbital": {"eV": -0.16, "percent_on_the_guest": 0}, "lowest_empty_orbital": {"eV": 2.96, "percent_on_the_guest": 2}}}}, "DD-RSH-CAM": {"moments_and_shares": "Hirshfeld's and Voronoi's, in our DFT code", "nearest_atoms_of_the_replaced_atom_Å": {"Cd": [2.54, 2.54, 2.55, 2.55]}, "by_charge": {"+1": {"nearest_atoms_Å": {"Cd": [1.98, 1.98, 3.52, 3.52]}, "guest_off_its_site_Å": 0.68, "largest_move_of_a_host_atom_Å": 0.54, "the_cell's_moment_μB": 0, "highest_filled_orbital": {"eV": -0.17, "percent_on_the_guest": 0}, "lowest_empty_orbital": {"eV": 3.57, "percent_on_the_guest": 2}}, "-1": {"nearest_atoms_Å": {"Cd": [1.84, 1.93], "S": [3.18, 3.28]}, "guest_off_its_site_Å": 1.62, "largest_move_of_a_host_atom_Å": 0.64, "the_cell's_moment_μB": 0, "highest_filled_orbital": {"eV": 1.26, "percent_on_the_guest": 10}, "lowest_empty_orbital": {"eV": 3.78, "percent_on_the_guest": 1}}}}}, "structure": {"host": {"relaxed_in": "r²SCAN", "relaxed_by": "our DFT code", "cell": {"a": 5.878}, "sites": [["Cd", "4a", 0, 0, 0], ["S", "4c", 0.25, 0.25, 0.25]], "starting_structure": "a measured one from the Crystallography Open Database"}, "defect_in_r²SCAN": {"supercell_vectors_Å": [[-8.816, 0.0, 8.816], [0.0, 8.816, 8.816], [-8.816, 8.816, 0.0]], "the_16_nearest_atoms_from_the_guest_by_charge_Å": {"+1": [["Cd", 1.26, 0.74, -1.26], ["Cd", -1.27, 0.74, 1.26], ["Cd", 1.78, -2.53, 1.79], ["Cd", -1.8, -2.52, -1.8], ["S", 2.89, 2.2, 0.03], ["S", -0.03, 2.2, -2.9], ["S", 0.02, 2.21, 2.89], ["S", -2.9, 2.2, -0.03], ["S", 2.82, -0.63, -2.83], ["S", -2.84, -0.63, 2.83], ["S", 2.93, -0.68, 2.93], ["S", -2.95, -0.68, -2.95], ["Cd", -1.5, 3.75, -1.5], ["Cd", 1.49, 3.76, 1.5], ["Cd", 1.44, 0.78, 4.43], ["Cd", 4.43, 0.78, 1.45]]}}}, "notes": {"on all the methods": ["Charges from +1 to −1 were calculated, in a supercell of 54 atoms whose images lie 12.5 Å apart. There, at one mean-value k-point, away from Γ, VASP relaxed 30 defect structures with PBEsol, and then, with r²SCAN, the best at each charge that the defect held. A relaxation stops, often at its first step in the second functional, once it is predicted to gain under 4 meV more in the first or 8 meV in the second (16 after its first step), and that gain is counted. One that runs out of steps may have up to 50 meV left. The size correction (after Kumagai and Oba) uses a static permittivity of 9.1. Of the structures in PBEsol, 16 began from random distortions, at charges of +1 and −1, and five of these came to no usable end. Where PBEsol left other forms near the best there, the lowest few were relaxed in r²SCAN too. Last, one in PBEsol began from the best structure of a nearby charge. That stage found no clearly lower state that is counted.", "Only the nearest neighbours are listed, so longer bonds may be left out.", "Every value leaves out spin–orbit coupling, which in r²SCAN narrows the host's gap by 0.02 eV (1%).", "The host was relaxed with its symmetry kept. On a coarser k-mesh that both codes took, VASP's gap with the supercell's PAW files differs from our DFT code's in HSE06 by −0.006 eV (−0.3%), and in DD-RSH-CAM by +0.008 eV (+0.3%).", "DD-RSH-CAM's share of exact exchange comes from the electronic permittivity in r²SCAN, and wasn't made self-consistent. Fitted to the screening in the random-phase approximation on r²SCAN's bands, its inverse range is 1.23 Å⁻¹.", "The search can still miss a lower structure. In 91 settled defects of a random sample, twelve further random starting structures at each charge that they held lowered the least energy at some Fermi level by over 0.1 eV in 11, in r²SCAN's first supercell. The median of those falls was 0.4 eV (17% of the gap), and the largest 1.9 eV. Counting unstable charges too, 27 of 424 states fell by over 0.1 eV. This record's values include no such further random structures.", "To scale any error here, 0.1 eV is 4.7% of this crystal's gap in HSE06. The tests and other runs of ours that the methods' notes cite mostly used earlier builds of the programs."], "on r²SCAN": ["Aligned by the mean electrostatic potential, HSE06's valence-band top lies 0.39 eV below r²SCAN's, and its conduction-band bottom 0.19 eV above r²SCAN's, whose gap is 1.53 eV with the supercell's settings. Unless it is said below, a deep level stays put while those edges move, so its depth changes by that edge's shift.", "With r²SCAN, VASP also relaxed the states that are stable or nearly so in a larger supercell, of 128 atoms whose images lie 16.6 Å apart, and corrected them likewise. That changed their energies by +0.01 eV at +1 and −0.02 eV at −1. The results include those changes, while the structures are the first cell's. Any other charge takes the change of the nearest one that was repeated. Counting from the valence-band top, the first cell alone gave (+1/0) shallow, about 0.027 eV from the conduction-band bottom by a hydrogen-like model.", "The level (+1/0) is shallow: no deeper state of its electron was found by a search that began in PBEsol, and a hydrogen-like model with a calculated band mass of 0.17 free-electron masses binds it by roughly 0.027 eV. No negative state was found to be stable in the gap (though −1 misses by only 0.01 eV).", "At a charge of +1, it has 2 Cd at 1.93 Å, where S had 4 Cd at 2.55 Å (of which 2 Cd are now 3.58 Å away), and lies 0.7 Å off the site.", "At a charge of −1 it or the atoms near it can rearrange, but the best such structure that was found misses being stable by 0.01 eV where it comes nearest: it has 2 Cd at 1.80 to 1.89 Å, where S had 4 Cd at 2.55 Å (of which 2 Cd are now 3.24 to 3.35 Å away), and lies 1.6 Å off the site.", "H₂ is taken as no richer than at 1000 K and 1 bar, and all else is at 0 K. ", "The chemical potentials rest on energies at 0 K in r²SCAN, by our DFT code, of the elements, the host and any competing phases, each relaxed within its symmetry and searched for lower magnetic states in small cells. Those phases were picked from lists of known and predicted crystals by earlier calculations and learned potentials' estimates, so one may have been missed. Unmeasured cells that seem to be only the host with a little of the guest weren't counted."], "on HSE06": ["Our DFT code then relaxed the perfect cell and three of the defect's structures in HSE06, on the same lattice. The perfect cell's atoms hardly moved. The valence-band top is the perfect cell's highest level, moved by HSE06's step from its k-point to the true top, and the gap of 2.1 eV is HSE06's by our DFT code.", "At each structure's end our DFT code searched for a lower electronic state, with the net spin free. The atoms were held in that search, so it can miss a state that is lower only once they have moved. For the states that count it found none more than 0.03 eV lower.", "With r²SCAN, VASP also relaxed the states that are stable or nearly so in a larger supercell, of 128 atoms whose images lie 16.6 Å apart, and corrected them likewise. That changed their energies by +0.01 eV at +1 and −0.02 eV at −1. HSE06 wasn't run in that cell, and its energies at those charges are given the same changes. Any other charge takes the change of the nearest one that was repeated.", "As the Fermi level rises through the gap, the defect's charge goes from +1 to 0. (+1/0) is shallow: no deeper state of its electron was found, and a hydrogen-like model with a calculated band mass of 0.17 free-electron masses binds it by roughly 0.027 eV. No negative state was found to be stable in the gap (though the crossing (+1/−1) lies only 0.16 eV inside the conduction band).", "Counting from the valence-band top, the study from r²SCAN's energies, in the same gap, has (+1/0) shallow, about 0.027 eV from the conduction-band bottom by a hydrogen-like model.", "At a charge of +1, it has 2 Cd at 1.97 Å, where S had 4 Cd at 2.55 Å (of which 2 Cd are now 3.56 Å away), and lies 0.7 Å off the site.", "At a charge of −1 it can rearrange, but the best such structure that was found misses being stable by 0.36 eV where it comes nearest: it has 2 Cd at 1.84 to 1.92 Å, where S had 4 Cd at 2.55 Å (of which 2 Cd are now 3.29 to 3.41 Å away), and lies 1.6 Å off the site.", "The defect's own relaxation in HSE06 gained 0.01 eV at +1, 0.01 eV at 0 and 0.03 eV at −1.", "A shallow level's depth isn't the hybrid's own, since the model takes the mass and permittivity that the study in r²SCAN used."], "on DD-RSH-CAM": ["Our DFT code then relaxed the perfect cell and three of the defect's structures in DD-RSH-CAM, on the same lattice. The perfect cell's atoms hardly moved. The valence-band top is the perfect cell's highest level, moved by DD-RSH-CAM's step from its k-point to the true top, and the gap of 2.7 eV is DD-RSH-CAM's by our DFT code. DD-RSH-CAM's share of exact exchange falls from 100% at short range to 18% at long range, which is the inverse of the crystal's electronic permittivity, and is half way between at 0.4 Å.", "At each structure's end our DFT code searched for a lower electronic state, with the net spin free. The atoms were held in that search, so it can miss a state that is lower only once they have moved. For the states that count it found none more than 0.03 eV lower.", "With r²SCAN, VASP also relaxed the states that are stable or nearly so in a larger supercell, of 128 atoms whose images lie 16.6 Å apart, and corrected them likewise. That changed their energies by +0.01 eV at +1 and −0.02 eV at −1. DD-RSH-CAM wasn't run in that cell, and its energies at those charges are given the same changes. Any other charge takes the change of the nearest one that was repeated.", "As the Fermi level rises through the gap, the defect's charge goes from +1 to 0, then −1. (+1/0) is shallow: no deeper state of its electron was found, and a hydrogen-like model with a calculated band mass of 0.17 free-electron masses binds it by roughly 0.027 eV. (0/−1) lies 2.67 eV above the valence-band top and 0.01 eV below the conduction-band bottom.", "Counting from the valence-band top, the study from r²SCAN's energies, in HSE06's gap of 2.1 eV, has (+1/0) shallow, about 0.027 eV from the conduction-band bottom by a hydrogen-like model.", "At a charge of +1, it has 2 Cd at 1.98 Å, where S had 4 Cd at 2.55 Å (of which 2 Cd are now 3.52 Å away), and lies 0.7 Å off the site. At a charge of −1, it has 2 Cd at 1.84 to 1.93 Å, where S had 4 Cd at 2.55 Å (of which 2 Cd are now 3.31 to 3.43 Å away), and lies 1.6 Å off the site.", "The defect's own relaxation in DD-RSH-CAM gained 0.01 eV at +1, 0.02 eV at 0 and 0.04 eV at −1.", "A shallow level's depth isn't the hybrid's own, since the model takes the mass and permittivity that the study in r²SCAN used. The level (0/−1) lies so near the conduction-band bottom that the charge −1 may not be stable."]}, "run_times": ["HSE06 single point, with a search for lower states, in our DFT code (54 atoms): 501 s on 8 vCPUs (Intel Xeon).", "HSE06 relaxation, with a search for lower states, in our DFT code, 4 runs (54 atoms): 304 to 1,441 s each on 8 vCPUs (Intel Xeon).", "HSE06 band edges of the host in our DFT code (2 atoms): 53 s on 16 vCPUs (Intel Xeon).", "DD-RSH-CAM single point, with a search for lower states, in our DFT code (54 atoms): 766 s on 8 vCPUs (Intel Xeon).", "DD-RSH-CAM relaxation, with a search for lower states, in our DFT code, 4 runs (54 atoms): 274 to 1,919 s each on 8 vCPUs (Intel Xeon).", "DD-RSH-CAM band edges of the host in our DFT code (2 atoms): 75 s on 16 vCPUs (Intel Xeon).", "HSE06 single point of a reference in our DFT code, 2 runs (2 to 32 atoms): 5 to 83 s each on 8 vCPUs (AMD EPYC).", "r²SCAN single point, with a search for lower states, in our DFT code, 2 runs (54 atoms): 68 to 109 s each on 8 vCPUs (Intel Xeon).", "r²SCAN single point of a reference in our DFT code, 2 runs (2 to 32 atoms): 4 to 6 s each on 8 vCPUs (AMD EPYC)."]}